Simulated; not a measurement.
{"formula": "BiTaO4", "space_group": "Pnna", "property": "relaxed structure and ground state", "method": {"name": "rVV10", "program": "VASP 6.6.1", "in_general": "The crystal is relaxed with density functional theory in VASP, a plane-wave PAW code, using rVV10, a nonlocal van der Waals functional, with spin. DFT starts from a learned potential's guess (PET-MAD or PET-OMat) where that lies near the starting structure, and from the starting structure too where the guess goes far. A few collinear magnetic orders are tried wherever a moment survives, and the relaxation keeps the starting symmetry unless such an order lowers it. All this is at 0 K, for perfectly ordered crystals, without zero-point energy, spin–orbit coupling or a Hubbard U. VASP gives the energies, forces and stresses, and our own optimiser moves the atoms and the cell, with the stress corrected for the finite cutoff.", "caveats": ["Spin–orbit coupling, which is left out, may narrow this gap. In our tests on 266 insulators with bismuth, pooled over methods from PBE and r²SCAN to hybrids and G₀W₀, it took 0.45 eV off the gap in the median, and up to 1.7."]}, "structure": {"cell": {"a": 5.743, "b": 11.898, "c": 5.033}, "sites": [["Bi", "4c", 0.25, 0, 0.2266], ["Ta", "4d", 0.6379, 0.25, 0.25], ["O", "8e", 0.0846, 0.0982, 0.9127], ["O", "8e", 0.1414, 0.6941, 0.0056]], "relaxed_in": "rVV10", "starting_structure": "a measured one from the Crystallography Open Database", "before_relaxation": {"space_group": "Pnna", "cell": {"a": 5.638, "b": 11.773, "c": 4.961}, "sites": [["Bi", "4c", 0.25, 0, 0.2208], ["Ta", "4d", 0.6371, 0.25, 0.25], ["O", "8e", 0.081, 0.093, 0.906], ["O", "8e", 0.136, 0.697, 0.037]]}}, "values": {"volume_Å3_per_atom": 14.33, "density_g_per_cm3": 8.77, "formation_energy_eV_per_atom": -2.414, "band_gap_eV": 2.84, "least_direct_gap_eV": 2.86, "magnetic_order": "none"}, "measured": ["Measured at an unlisted temperature: a = 5.638 Å, b = 11.773 Å and c = 4.961 Å (Lee et al., Journal of Solid State Chemistry 174, 310, 2003; COD 1532721). The relaxed volume is 4.4% larger. In the measured cell, the relaxed fractional coordinates put every atom within 0.17 Å of its measured place."], "notes_on_the_results": {"notes": ["Relaxed BiTaO₄: space group Pnna, 24 atoms in the primitive cell, 14.33 Å³ per atom, 8.77 g/cm³", "Neighbours: Bi has 6 O (2 at 2.18, 2 at 2.36 and 2 at 2.75 Å). Ta has 6 O (2 at 1.92, 2 at 2.01 and 2 at 2.13 Å) [TaO₆ octahedron, uneven bonds, angles 81 to 98°]. O1 has 1 Ta at 2.01 Å and 2 Bi at 2.18 and 2.36 Å. O2 has 2 Ta at 1.92 and 2.13 Å (141° apart) and 1 Bi at 2.75 Å. The shortest Bi–Bi distance is 3.67 Å, Bi–Ta 3.72 Å and Ta–Ta 3.82 Å.", "DFT ends in this structure both from the starting structure and from a learned potential's guess.", "Formation energy: −2.414 eV per atom, from rhombohedral Bi (space group R-3m), bcc Ta (space group Im-3m) and O₂ molecules.", "Magnetism: no moments survive from a start with parallel spins.", "Band gap (rVV10): 2.84 eV, indirect, from Γ to a point near k = (0.19, 0, 0). At their nearest, the two edges' k-points lie 0.21 Å⁻¹ apart. The least direct gap is 2.86 eV, at Γ. Spin–orbit coupling, which is left out, may narrow this gap. In our tests on 266 insulators with bismuth, pooled over methods from PBE and r²SCAN to hybrids and G₀W₀, it took 0.45 eV off the gap in the median, and up to 1.7. Here k is in the reciprocal axes of the conventional cell."]}, "run_times": {"this_calculation": ["VASP, rVV10 single point, 3 runs (24 atoms): from 2.2 min to 3.5 min (both of those: 18 k-points, spin-polarised, light settings) on 32 vCPUs, summing to 9.2 min.", "The learned potential PET-OMat, finite-difference Hessian to precondition DFT's relaxation, 2 runs (24 atoms): 9 to 11 s each on 4 vCPUs (AMD EPYC).", "VASP, rVV10 relaxation, 2 runs (24 atoms): 5.2 min (18 k-points, 4 steps) and 8.1 min (12 k-points, 8 steps) on 32 vCPUs (AMD EPYC).", "VASP, rVV10 single point with band energies (24 atoms, 24 k-points, bands at 90 k-points): 8.4 min on 32 vCPUs (AMD EPYC).", "Together these used 16 vCPU-hours."]}}